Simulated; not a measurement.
{"material": "Fm-3m CoSi₂(110) on Pnma PtSi(101)", "family": "joints between two conductors", "design": {"substrate": "PtSi", "film": "CoSi2", "fit": 1}, "method": "One abrupt interface between two stoichiometric slabs in vacuum, at 0 K, with the film strained to the substrate. Indices are on the axes of each space group's standard setting. Each crystal was relaxed beforehand in r²SCAN+rVV10 in VASP. The learned potential PET-MAD ranked its faces and endings, and with D3 chose the arrangement, and but for magnetic metals and some other magnets set the film's thinning and inner displacements and each slab's far face, which DFT holds as they are. r²SCAN+rVV10 in our DFT code (PAW, 480 eV, dipole correction) relaxed up to 6 Å on each side of the interface, and the same atoms of each slab alone, for up to three pairs of endings. The values are those of the pair with the highest work of separation less the cost of its two cuts, which is the potential's less what the bare slabs gain in DFT.", "check_against_measurements": {"summary": "The works were compared with published values for 30 pairs. The 6 pairs of solid elements, whose values rest on estimated surface energies, were 0.27 J/m² off (root mean square), but the 24 of a metal on a carbide, nitride or boride, mostly measured as liquid drops and then raised by 28% (the median by which the solid metals' calculated surface energies exceed their liquids' measured surface tensions), were 1.3 J/m² too high on average, and their differences hardly beat predicting none (1.15 against 1.26 J/m²). The work functions of 41 faces, nearly all of elements, were 0.31 eV off, and 0.11 eV too low on average. Works between other compounds, and the distance, are unchecked. About a fifth of the library was added after this comparison: most of its magnets, ordered alloys and semimetals, every crystal of over 24 atoms, and those with Pr, Nd or a noble gas.", "properties": {"work of separation": {"bar": "missed, with an error in a change of 1.18 J/m², against a bar of 0.45 and 1.44 for predicting no change", "least_change_taken_as_resolved": "1.45 J/m²"}, "contact potential": {"bar": "missed, with an error in a change of 0.41 eV, against a bar of 0.30 and 0.82 for predicting no change", "least_change_taken_as_resolved": "0.45 eV"}}}, "warnings": ["Nothing tests how far the two crystals would react in time, or whether this interface could be grown. Other faces, endings or oxygen contents can give very different values."], "substrate": {"formula": "PtSi", "space_group": "Pnma", "lattice_lengths_A": [5.611, 3.606, 5.932], "face": "(101)", "cells_in_the_ending": 1, "outer_planes_before_relaxing": "Pt₂Si, Si at 0.9 Å, Si at 1.7 Å, Pt₂Si at 2.5 Å", "on_the_relaxed_bare_face": "each element's outermost atom lies at a depth of 0.0 Å for Si and 0.1 Å for Pt", "bare_work_function_eV": 5.13}, "film": {"formula": "CoSi2", "space_group": "Fm-3m", "lattice_lengths_A": [5.308, 5.308, 5.308], "face": "(110)", "cells_in_the_ending": 1, "outer_planes_before_relaxing": "CoSi₂, CoSi₂ at 1.9 Å", "on_the_relaxed_bare_face": "each element's outermost atom lies at a depth of 0.0 Å for Co and 0.1 Å for Si", "note": "The lattice lengths are the unstrained crystal's, and the bare levels the strained film's.", "bare_work_function_eV": 5.03}, "fit": "3 cells of CoSi₂(110) on 2 of PtSi(101), with [1-10] along [010], in 58.9 Å² and 111 atoms; the film is strained by +2.5% and −3.9% in the plane and +0.5% along its normal", "values": {"work_of_separation_J_per_m2": 3.26, "shortest_distance_across_A": 2.25, "contact_potential_eV": -0.09}, "standard_errors": {}, "definitions": {"work_of_separation_J_per_m2": "The energy to part the interface into two relaxed slabs, with the film still strained.", "shortest_distance_across_A": "The shortest distance between an atom of the substrate and one of the film.", "contact_potential_eV": "The film's work function less the substrate's, on the bare faces that join."}, "search": ["the learned potential PET-MAD, with D3's dispersion, relaxed 32 placings, and has a work of separation of 3.29 J/m² for this one", "PtSi ends, before relaxing and in one cell of its face, in Pt₂Si, Si at 0.9 Å, Si at 1.7 Å, Pt₂Si at 2.5 Å", "CoSi₂ ends, before relaxing and in one cell of its face, in CoSi₂, CoSi₂ at 1.9 Å"], "other_endings": [], "bonding": "shortest distance across 2.25 Å (Co–Si, the film's atom first); contacts within 1.17 times their covalent radii and 0.7 Å of both atoms' shortest: Co–Si 5.1 per nm² at 2.25–2.58 Å, Si–Pt 13.6 per nm² at 2.40–2.73 Å, Co–Pt 6.8 per nm² at 2.53–2.68 Å", "structure": {"cell_A": [[3.606, 0.0, 0.0], [0.0, 16.33, 0.0], [0.0, 0.0, 38.4]], "symbols": "Pt Pt Si Si Si Si Pt Pt Pt Pt Si Si Si Si Pt Pt Pt Pt Si Si Si Si Pt Pt Pt Pt Si Si Si Si Pt Pt Pt Pt Si Si Si Si Pt Pt Pt Pt Si Si Si Si Pt Pt Co Si Si Co Si Si Co Si Si Co Si Si Co Si Si Co Si Si Co Si Si Co Si Si Co Si Si Co Si Si Co Si Si Co Si Si Co Si Si Co Si Si Co Si Si Co Si Si Co Si Si Co Si Si Co Si Si Co Si Si Co Si Si", "substrate_atoms": 48, "positions_from_the_learned_potential_A": [[2.7, 4.35, 7.43], [0.9, 0.2, 7.46], [0.9, 5.94, 7.33], [0.9, 2.58, 7.99], [2.7, 0.48, 8.9], [2.71, 5.23, 9.57], [2.7, 2.79, 9.83], [0.91, 6.8, 9.86], [2.71, 0.4, 11.35], [0.9, 4.45, 11.41], [0.9, 2.04, 11.53], [0.9, 6.82, 12.23], [2.7, 4.74, 13.0], [2.71, 1.38, 13.65], [2.7, 7.13, 13.85], [0.92, 3.04, 13.84], [2.73, 4.77, 15.41], [0.9, 0.66, 15.32], [0.92, 6.41, 15.58], [0.9, 2.99, 16.25], [2.71, 0.93, 17.1], [2.72, 5.73, 17.84], [2.7, 3.18, 17.8], [0.92, 7.38, 17.78], [2.7, 12.52, 7.43], [0.9, 8.37, 7.46], [0.9, 14.11, 7.33], [0.9, 10.74, 7.99], [2.7, 8.65, 8.9], [2.71, 13.4, 9.57], [2.7, 10.95, 9.83], [0.91, 14.97, 9.86], [2.71, 8.56, 11.35], [0.9, 12.61, 11.41], [0.9, 10.2, 11.53], [0.9, 14.99, 12.23], [2.7, 12.91, 13.0], [2.71, 9.52, 13.73], [2.7, 15.28, 13.82], [0.92, 11.18, 13.85], [2.72, 12.94, 15.39], [0.9, 8.92, 15.49], [0.91, 14.57, 15.6], [0.91, 11.23, 16.28], [2.72, 9.15, 17.49], [2.71, 13.98, 17.87], [2.71, 11.63, 17.81], [0.91, 15.69, 17.78], [2.71, 10.06, 31.07], [0.9, 8.65, 31.01], [0.91, 6.03, 31.01], [0.91, 7.34, 29.14], [2.71, 5.92, 29.2], [2.71, 8.76, 29.2], [2.71, 10.06, 27.31], [0.91, 8.66, 27.27], [0.91, 6.02, 27.27], [0.91, 7.34, 25.41], [2.71, 5.93, 25.41], [2.71, 8.74, 25.41], [2.71, 10.06, 23.54], [0.91, 8.67, 23.56], [0.91, 6.02, 23.55], [0.91, 7.37, 21.7], [2.71, 5.96, 21.7], [2.71, 8.76, 21.65], [2.71, 10.04, 19.76], [0.91, 8.71, 19.87], [0.91, 6.05, 19.85], [2.71, 4.62, 31.07], [0.9, 3.21, 31.01], [0.91, 0.58, 31.01], [0.91, 1.9, 29.14], [2.71, 0.48, 29.2], [2.71, 3.32, 29.2], [2.71, 4.62, 27.31], [0.91, 3.22, 27.27], [0.91, 0.58, 27.27], [0.91, 1.9, 25.41], [2.71, 0.49, 25.41], [2.71, 3.3, 25.41], [2.71, 4.61, 23.55], [0.91, 3.21, 23.52], [0.91, 0.59, 23.53], [0.91, 1.9, 21.6], [2.71, 0.47, 21.65], [2.71, 3.32, 21.66], [2.71, 4.7, 19.84], [0.91, 3.24, 19.7], [0.91, 0.55, 19.9], [2.71, 15.51, 31.07], [0.9, 14.1, 31.01], [0.91, 11.47, 31.01], [0.91, 12.78, 29.14], [2.71, 11.37, 29.2], [2.71, 14.2, 29.2], [2.71, 15.5, 27.31], [0.91, 14.1, 27.27], [0.91, 11.47, 27.27], [0.91, 12.78, 25.41], [2.71, 11.38, 25.41], [2.71, 14.19, 25.41], [2.71, 15.51, 23.52], [0.91, 14.1, 23.55], [0.91, 11.45, 23.55], [0.91, 12.75, 21.66], [2.71, 11.35, 21.66], [2.71, 14.18, 21.69], [2.71, 15.41, 19.71], [0.91, 14.08, 19.93], [0.91, 11.5, 19.7]], "relaxed_positions_A": [[2.7, 4.35, 7.43], [0.9, 0.2, 7.46], [0.9, 5.94, 7.33], [0.9, 2.58, 7.99], [2.7, 0.48, 8.9], [2.71, 5.23, 9.57], [2.7, 2.79, 9.83], [0.91, 6.8, 9.86], [2.71, 0.4, 11.35], [0.9, 4.45, 11.41], [0.9, 2.04, 11.53], [0.9, 6.82, 12.23], [2.7, 4.74, 13.0], [2.71, 1.39, 13.67], [2.7, 7.16, 13.84], [0.91, 3.04, 13.85], [2.71, 4.81, 15.4], [0.9, 0.67, 15.33], [0.91, 6.41, 15.63], [0.9, 3.04, 16.26], [2.71, 0.96, 17.15], [2.71, 5.78, 17.9], [2.71, 3.22, 17.8], [0.91, 7.44, 17.84], [2.7, 12.52, 7.43], [0.9, 8.37, 7.46], [0.9, 14.11, 7.33], [0.9, 10.74, 7.99], [2.7, 8.65, 8.9], [2.71, 13.4, 9.57], [2.7, 10.95, 9.83], [0.91, 14.97, 9.86], [2.71, 8.56, 11.35], [0.9, 12.61, 11.41], [0.9, 10.2, 11.53], [0.9, 14.99, 12.23], [2.7, 12.91, 13.0], [2.71, 9.55, 13.7], [2.7, 15.3, 13.81], [0.91, 11.19, 13.86], [2.71, 12.95, 15.37], [0.9, 8.88, 15.46], [0.91, 14.57, 15.62], [0.91, 11.24, 16.27], [2.71, 9.2, 17.29], [2.71, 13.99, 17.88], [2.71, 11.62, 17.83], [0.91, 15.74, 17.79], [2.7, 10.03, 31.12], [0.9, 8.62, 31.06], [0.9, 6.0, 31.06], [0.9, 7.31, 29.19], [2.71, 5.89, 29.25], [2.71, 8.73, 29.25], [2.71, 10.03, 27.36], [0.91, 8.63, 27.33], [0.91, 5.99, 27.33], [0.91, 7.31, 25.47], [2.71, 5.9, 25.47], [2.71, 8.71, 25.47], [2.71, 10.04, 23.58], [0.91, 8.65, 23.62], [0.91, 5.97, 23.6], [0.91, 7.33, 21.77], [2.71, 5.93, 21.76], [2.71, 8.72, 21.7], [2.71, 9.99, 19.75], [0.91, 8.66, 19.95], [0.91, 6.05, 19.9], [2.7, 4.59, 31.12], [0.9, 3.18, 31.06], [0.9, 0.55, 31.06], [0.9, 1.87, 29.19], [2.71, 0.45, 29.25], [2.71, 3.29, 29.25], [2.71, 4.59, 27.36], [0.91, 3.19, 27.33], [0.91, 0.55, 27.33], [0.91, 1.87, 25.47], [2.71, 0.46, 25.47], [2.71, 3.27, 25.47], [2.71, 4.57, 23.61], [0.91, 3.17, 23.55], [0.91, 0.56, 23.56], [0.91, 1.87, 21.61], [2.71, 0.44, 21.67], [2.71, 3.31, 21.69], [2.71, 4.7, 19.88], [0.91, 3.26, 19.73], [0.91, 0.52, 19.92], [2.7, 15.48, 31.12], [0.9, 14.07, 31.06], [0.9, 11.44, 31.06], [0.9, 12.75, 29.19], [2.71, 11.34, 29.25], [2.71, 14.17, 29.25], [2.71, 15.47, 27.36], [0.91, 14.07, 27.33], [0.91, 11.43, 27.33], [0.91, 12.75, 25.47], [2.71, 11.35, 25.47], [2.71, 14.16, 25.47], [2.71, 15.48, 23.56], [0.91, 14.06, 23.57], [0.91, 11.43, 23.58], [0.91, 12.7, 21.66], [2.71, 11.29, 21.67], [2.71, 14.14, 21.72], [2.71, 15.37, 19.74], [0.91, 14.05, 19.93], [0.91, 11.45, 19.7]], "largest_force_eV_per_A": 0.007}, "run_times": ["structure search with the learned potential PET-MAD and D3 (111 atoms): 171 s on 16 vCPUs (AMD EPYC).", "r²SCAN+rVV10 relaxation of a slab in our DFT code, 3 runs (48 to 111 atoms): 69 to 451 s each on 16 vCPUs (AMD EPYC, Intel Xeon).", "r²SCAN+rVV10 single point of a slab in our DFT code, 3 runs (48 to 111 atoms): 46 to 155 s each on 16 vCPUs (AMD EPYC)."]}